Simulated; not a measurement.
{"formula": "Sr2UNpS6", "space_group": "P2_1/c", "property": "effective masses", "method": {"name": "r²SCAN+rVV10 without spin–orbit coupling or phonons, as the bare bands' conductivity masses, averaged over each edge's carriers at 300 K", "program": "The DFT code and BoltzTraP2 26.3.1"}, "notes": ["A carrier's mass is the harmonic mean over directions.", "The distance to the next band is the least at one k-point, among the states within 0.1 eV of the edge.", "A density-of-states mass is that of one band with both spins which would hold as many carriers.", "The moments are held in their order, which a real crystal may have lost at 300 K. Another order, even of nearly the same energy, can halve or double a heavy mass.", "In reality an actinide's 5f bands are much changed by spin–orbit coupling and by correlation, which are left out, so the figures for any edge that is made of them are only a rough guide.", "The remaining notes are on the crystal's structure and ground state.", "A partly filled 5f shell has several states in r²SCAN, and a calculation can end in one that is up to 0.1 eV per atom above the lowest, with another gap and another ranking of the magnetic orders.", "The ground state's moments on uranium and neptunium are the spins alone, without the orbital moments that spin–orbit coupling brings. The real moments on uranium and neptunium, and their order, may be quite different, or they may vanish.", "r²SCAN puts the filled 5f levels of uranium and neptunium too high and the empty ones too low, so the real gap may be much wider than r²SCAN's.", "r²SCAN+rVV10 can choose the wrong magnetic order, or give one to a crystal that really has none."], "caution": "Some of these results are doubtful; see the notes after them.", "values": {"electron_mass_mₑ": 2.6, "electron_masses_by_direction_mₑ": {"at 12° from the normal to the ab plane": 2.3, "at 12° from a": 2.7, "along b": 2.8}, "electron_density_of_states_mass_mₑ": 1.9, "effective_density_of_conduction_states_at_300_K_per_cm3": 6.6e+19, "conduction_bottom_at": "Γ", "distance_to_the_next_conduction_band_of_its_spin_eV": 0.01, "distance_to_the_conduction_bottom_of_the_other_spin_eV": 1.01, "hole_mass_mₑ": 20, "hole_masses_by_direction_mₑ": {"at 15° from the normal to the ab plane": 13, "along b": 18, "at 15° from a": 49}, "hole_density_of_states_mass_mₑ": 11, "effective_density_of_valence_states_at_300_K_per_cm3": 9.6e+20, "valence_top_at": "Γ", "distance_to_the_next_valence_band_of_its_spin_eV": 0.0, "distance_to_the_valence_top_of_the_other_spin_eV": 1.47}, "structure": {"cell": {"a": 6.912, "b": 7.464, "c": 12.26, "beta": 124.25}, "sites": [["Sr", "4e", 0.2216, 0.0819, 0.7493], ["U", "2a", 0, 0, 0], ["Np", "2d", 0.5, 0, 0.5], ["S", "4e", 0.1259, 0.1927, 0.4389], ["S", "4e", 0.2516, 0.6934, 0.4381], ["S", "4e", 0.3689, 0.0404, 0.25]], "relaxed_in": "r²SCAN+rVV10", "starting_structure": "a calculated one from the Alexandria database"}, "ground_state": {"method": "r²SCAN+rVV10", "program": "dft", "energy_above_hull_meV_per_atom": 39, "magnetic_order": "ferromagnetic"}, "notes_on_the_results": {"notes": ["The gap of these bands, 0.42 eV, is well under HSE06's, 2.02, so their edges may be other states than the real ones, or have other shapes."], "on_the_method": {"known_error": "We have no test on magnets or on bands as narrow as its holes', whose masses depend strongly on the functional, and whose real carriers often hop as small polarons."}}, "run_times": {"this_property": ["r²SCAN+rVV10 single point with band energies, 6 runs (20 atoms, 72 k-points, spin-polarised): from 11 min (bands at 164 k-points) to 17 min (bands at 320 k-points) on 16 vCPUs (Intel Xeon), summing to 84 min.", "BoltzTraP2, band interpolation and Boltzmann transport (20 atoms, 12 bands, 451 irreducible k-points): 12 s on 4 vCPUs (Intel Xeon).", "Together these used 22 vCPU-hours."]}}